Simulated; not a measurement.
{"formula": "La3PrZr4O14", "space_group": "R-3m", "property": "orbital make-up of the electronic states", "method": {"name": "r²SCAN, with Löwdin's projections of the states", "program": "our DFT code", "known_error": "In our tests on 61 crystals, our DFT code and VASP agreed within 0.05 eV on a centre and 1 point on a share nine times in ten, but another choice of orbitals often changes a share by 10 to 60% of itself, and typically moves a centre by 0.1 eV, or by 0.3 for an early metal's d and 0.7 for a metal's p."}, "notes": ["Our DFT code projects the states on free atoms' orbitals, made orthogonal by Löwdin's method, and our own script averages over energy, so counts and shares are approximate.", "A shell's centre is the mean energy of the middle 80% of its filled states, over all its element's atoms, and its marks are the means around their 10% and 90% points. Its count includes its share of the bonds, so a formally empty shell has one too.", "What a shell has below the lowest energy that is counted, as in the 2s bands of N, O and F, is left out, so its count can be short.", "Energies are from the valence-band top, and states are counted down to −12 eV. A shell may have gaps between its marks, so its centre is a mean and needn't be a level. Weight in a distant band can pull a mark far out, and the centre too.", "The shares of the highest filled and the lowest empty state are means over any states that are degenerate with them. Those within 0.3 eV can differ, since a flatter band nearby can outweigh that state.", "The rest of the states lies in shells that aren't named, such as most elements' outer s, or in no orbital, as between the atoms. Most metals' empty p shells aren't projected on, so their neighbours' counts and shares take in part of that weight.", "The d shells of La and Pr are wide enough to take in part of the neighbours' states, so their weight in the filled states can be too high.", "The f shell of La is empty in the free atom, so its count is mixed in from other states, and its weight in the filled states depends much on the projection.", "r²SCAN puts the empty f levels of La too low, so their share of the lowest empty states can be too high.", "The remaining notes are on the crystal's structure and ground state.", "Pr is calculated as trivalent, with its 4f electrons held in the core, so their moment and levels are left out. Its PAW file is pslibrary's, regenerated with an added f projector that was set by agreement with VASP.", "Pr's filled 4f level can really lie above the anions' bands, and narrow the gap greatly.", "The gap in r²SCAN is usually too narrow, unless a real 4f level lies inside it."], "structure": {"cell": {"a": 7.633, "c": 18.729}, "sites": [["La", "9d", 0.5, 0, 0.5], ["Pr", "3a", 0, 0, 0], ["Zr", "3b", 0, 0, 0.5], ["Zr", "9e", 0.5, 0, 0], ["O", "6c", 0, 0, 0.1248], ["O", "18h", 0.1378, 0.8622, 0.4438], ["O", "18h", 0.1385, 0.8615, 0.6937]], "relaxed_in": "r²SCAN", "starting_structure": "a guess, made by putting other elements into another crystal's structure, and relaxing or resizing it with learned potentials"}, "values": {"filled_shells": {"La 5d": {"electrons_per_atom": 1.1, "centre_eV": -2.27, "lower_mark_eV": -3.2, "upper_mark_eV": -0.9}, "La 4f": {"electrons_per_atom": 0.2, "centre_eV": -1.23, "lower_mark_eV": -2.6, "upper_mark_eV": -0.4}, "Pr 5d": {"electrons_per_atom": 1.1, "centre_eV": -2.27, "lower_mark_eV": -3.2, "upper_mark_eV": -0.9}, "Zr 4d": {"electrons_per_atom": 1.7, "centre_eV": -2.66, "lower_mark_eV": -3.4, "upper_mark_eV": -1.2}, "O 2p": {"electrons_per_atom": 4.9, "centre_eV": -1.65, "lower_mark_eV": -3.2, "upper_mark_eV": -0.4}}, "shares_within_0.3_eV_of_the_valence_band_top_percent": {"O 2p": 95, "La 4f": 1, "Zr 4d": 1, "La 5d": 1, "the rest": 2}, "shares_within_0.3_eV_of_the_conduction_band_bottom_percent": {"Zr 4d": 48, "O 2p": 14, "La 4f": 14, "Pr 5d": 8, "La 5d": 6, "the rest": 9}, "shares_of_the_highest_filled_state_percent": {"O 2p": 97, "La 4f": 1, "La 5d": 1, "the rest": 2}, "shares_of_the_lowest_empty_state_percent": {"Zr 4d": 56, "O 2p": 19, "the rest": 25}}, "ground_state": {"method": "r²SCAN", "program": "our DFT code", "energy_above_hull_meV_per_atom": 0, "magnetic_order_without_4f_moments": "none"}, "run_times": {"this_property": ["Our DFT code, r²SCAN single point with density of states (22 atoms, 4×4×4 k-mesh, 9×9×9 k-mesh for the density of states): 20 s on 16 vCPUs (AMD EPYC)."]}}